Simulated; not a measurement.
{"formula": "Mn2PS6", "space_group": "P-31m", "property": "altermagnetism and spin splitting", "method": {"name": "r²SCAN+rVV10", "program": "dft", "known_error": "Its classing of a given order agreed with a second analysis for all 137 antiferromagnets in our tests, so it is as sure as the calculated order and structure."}, "notes": ["The remaining notes are on the crystal's structure and ground state.", "Without a U, the gap in r²SCAN+rVV10 of a compound with moments on an open d shell can be several times too narrow.", "r²SCAN+rVV10 can choose the wrong magnetic order, or give one to a crystal that really has none."], "structure": {"cell": {"a": 5.755, "c": 5.648}, "sites": [["Mn", "2c", "1/3", "2/3", 0], ["P", "1a", 0, 0, 0], ["S", "6k", 0.3266, 0, 0.2267]], "relaxed_in": "r²SCAN+rVV10", "starting_structure": "a calculated one from the Alexandria database"}, "values": {"is_altermagnet": false, "largest_spin_moment_within_a_sphere_μB": 2.7}, "ground_state": {"method": "r²SCAN+rVV10", "program": "dft", "energy_above_hull_meV_per_atom": 34, "magnetic_order": "antiferromagnetic"}, "notes_on_the_results": {"notes": ["In the calculated order, spins are parallel out to 3.32 Å, and opposed in all of the Mn–Mn pairs at 5.65 Å and in none at 5.76 Å. The real crystal's pattern can be another.", "It isn't an altermagnet, since a translation takes one spin's atoms to the other's, which makes the two spins' bands the same at every k-point. None of the orders that were searched is one."]}}